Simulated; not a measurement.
{"step": "Mo(N(CH3)2)3(NH)* → Mo(N(CH3)2)2(NH)* + N(CH3)2*", "face": "β-Mo₂N(001)", "about": "Part of a network of reactions for the thermal atomic layer deposition of Mo2N on itself. The slab was cut from the crystal at rev-vdW-DF2's lattice (a = 4.244, c = 7.987 Å), and is 10.3 Å thick, with its lowest 67% of atoms held and Mo and N outermost. In rev-vdW-DF2 it had the lowest surface energy of 12 endings with the film's own formula, of 8 low-index faces that aren't polar, each in its smallest cell. In rev-vdW-DF2's tests of this slab with Cl, CO and an adatom, a finer k-mesh than the energies' moved an energy of adsorption by up to 0.03 eV (1.3%), a wider cell (where the site was the same) by 0.01 eV (0.4%), and more held layers by 0.01 eV (0.6%), where the percentages are of those energies' mean size. In rev-vdW-DF2 3.5% of the bulk crystal's phonon modes are imaginary, down to 125i cm⁻¹, so it may distort, though this slab didn't. By that functional's static energies this ending would take up more N wherever the film is stable, so a lone fragment here binds to a face that would probably be partly covered. Vibrations are taken on a rigid slab, so by the reduced mass the stretch of a bond to one of its N, other than H's, can be a quarter or more too low. The film is taken to be this form of the crystal, though it may grow in another, or be amorphous.", "method": "Plane-wave PAW DFT in our DFT code. rev-vdW-DF2 made the structures and vibrations, from starts that learned potentials proposed, and r²SCAN+rVV10, optB88-vdW and RPBE are single points on those structures. optB88-vdW is close kin to rev-vdW-DF2, so their agreement shows little, and RPBE has no dispersion, so it binds large fragments too weakly. A star marks what is adsorbed. Each fragment is alone in its cell on a clean face, where a film that grows is crowded and rough. Energies are electronic, with no zero-point energy unless they say so. The slab is Mo108N54, with its lowest 108 atoms held, in a cell of 1.62 nm² by 30 Å, with a dipole correction. Its k-mesh is 2×2 shifted for structures and 2×2 shifted for energies, which are extrapolated from a Gaussian smearing of 0.2 eV. Each energy had a search for lower electronic states. rev-vdW-DF2's also tested for a magnet, and the other methods have spin only where it found one. Wavenumbers are with the slab held still, so by the reduced mass the stretch of a bond to one of its atoms is too low, by up to about half where that atom is much the lighter. Reactants and products are each at their lowest found, and apart, from runs that aren't among those timed here. Atoms count as bonded within 1.22 times the sum of their covalent radii plus 0.1 Å, and hollows of different stacking aren't told apart.", "search": "The learned potential PET-MAD began 18 scans and 40 guesses with the bonds half made, and refined the lowest, which it also tried at 24 other places. Another learned potential climbed from 32 copies of the lowest tops. DFT tried 4 of the lowest paths, and a lower one may exist. Moves between sites and conformers are taken to be faster than the step. One calculator jumped between all these structures, which is the likely cause of any warning on its trajectory's energy.", "known_errors": ["Against 15 barriers of small molecules on Ru, Rh, Ir and NiAl, derived from measurements (three are those of functionals that match molecular beams, one of them RPBE), the mean absolute error was 0.41 eV (46% of the mean size) in rev-vdW-DF2, 0.50 (55%) in r²SCAN+rVV10, 0.35 (39%) in optB88-vdW and 0.16 (18%) in RPBE. On average rev-vdW-DF2 put the 7 from the gas 0.56 eV (77%) too low, the 5 splittings on the surface 0.29 eV (31%) too low and the 3 recombinations 0.28 eV (22%) too high. In rev-vdW-DF2, 29 differences between them of over 0.2 eV (0.87 on average) were 58% off, and 86% had the right sign. So rev-vdW-DF2 missed our pass mark (0.2 eV and 25%, with differences under 50% off and 85% right in sign). RPBE met it. Trends between faces are barely tested. No measured case had a halogen, a precursor or a large ligand, or was on Mo or a silicide.", "In all 26 whole reactions that were checked against tabulated enthalpies (of metal halides, carbonyls and RuO₄), all four methods put the way from the gaseous precursor to the film too far uphill, by a mean 1.6 to 1.9 eV a molecule (47% to 57% of the mean size). Their spread doesn't show this error, and how it's shared among the steps is unknown.", "A random 162 steps were searched again on PET-MAD alone, about three times as hard and from another seed. In rev-vdW-DF2 its top was over 0.1 eV lower (about 14% of a typical barrier) in 24, and that much higher in 11. Only 10 of the lower ones were converged saddles that lead to the products, and those were at most 0.5 eV lower.", "As a test of the program alone, VASP made r²SCAN+rVV10 single points on the same structures for 1099 steps of smaller fragments without spin. Its barriers differed from our DFT code's by a mean 0.004 eV (0.6% of their mean size), and by at most 0.03."], "outcome": "The top is a saddle that was converged on DFT's forces, with a negative curvature along its mode. DFT relaxations from its two sides gave the structures before and after it. Those could stop at 0.05 eV/Å, so either may be a shelf and no true minimum.", "top_above_the_reactants_eV": {"rev-vdW-DF2": 0.87, "r²SCAN+rVV10": 0.95, "optB88-vdW": 0.85, "RPBE": 0.71, "range": "0.24 eV, 28% of their mean size (0.10 eV without RPBE)"}, "reaction_energy_eV": {"rev-vdW-DF2": 0.1, "r²SCAN+rVV10": -0.02, "optB88-vdW": 0.13, "RPBE": 0.3, "range": "0.32 eV, 233% of their mean size (0.15 eV without RPBE)", "signs": "too near zero to tell"}, "rates": {"about": "By transition-state theory, at kT/h over the highest in free energy of the top and the two sides, with no tunnelling, diffusion or count of equivalent paths. Where two fragments meet, a constant is per site, and is to be multiplied by both coverages. The adsorbate's atoms vibrate harmonically on a rigid slab, with imaginary modes and those under 50 cm⁻¹ raised to that, which understates the entropy of what is loosely bound.", "°C": [200, 300, 400], "forward": {"rev-vdW-DF2_zero_point_change_to_the_top_eV": -0.06, "rev-vdW-DF2_prefactor_over_the_top_at_300_°C_per_s": "3.9e+13", "log10_rate_constant_per_s": {"rev-vdW-DF2": [4.8, 6.4, 7.6], "r²SCAN+rVV10": [4.0, 5.7, 7.0], "optB88-vdW": [5.1, 6.6, 7.7], "RPBE": [6.5, 7.8, 8.7], "range": [2.5, 2.1, 1.7], "range_without_RPBE": [1.1, 0.9, 0.7]}}, "backward": {"rev-vdW-DF2_zero_point_change_to_the_top_eV": -0.05, "rev-vdW-DF2_prefactor_over_the_top_at_300_°C_per_s": "1.0e+14", "log10_rate_constant_per_s": {"rev-vdW-DF2": [6.2, 7.7, 8.7], "r²SCAN+rVV10": [4.1, 5.9, 7.2], "optB88-vdW": [6.8, 8.1, 9.1], "RPBE": [10.0, 10.8, 11.3], "range": [5.9, 4.9, 4.1], "range_without_RPBE": [2.7, 2.2, 1.9]}}}, "in_rev-vdW-DF2": {"apart": {"Mo(N(CH3)2)3(NH)*": "Mo to 4 Mo; N to 1 Mo (×3)", "Mo(N(CH3)2)2(NH)*": "Mo to 4 Mo and 1 N; N to 1 Mo (×2); N to 2 Mo", "N(CH3)2*": "N to 2 Mo"}, "along_the_path": {"before": {"eV_against_the_top_on_the_structures_mesh": -0.87, "parting_Mo1–N6_Å": 2.23, "bonded": "Mo to 4 Mo; N to 1 Mo (×3)"}, "top": {"eV_against_the_top_on_the_structures_mesh": 0.0, "parting_Mo1–N6_Å": 3.28, "bonded": "Mo to 4 Mo; N to 1 Mo (×3)"}, "after": {"eV_against_the_top_on_the_structures_mesh": -0.18, "parting_Mo1–N6_Å": 3.71, "bonded": "Mo to 4 Mo; N to 2 Mo; N to 1 Mo (×2)"}}, "at_the_top": {"bonds_to_the_slab_Å": {"Mo1–Mo(s)": [2.84, 2.87, 2.99, 3.0], "N6–Mo(s)": [2.13], "N15–Mo(s)": [2.19], "N29–Mo(s)": [2.02]}, "own_bonds_Å": {"C2–N6": 1.47, "N6–C7": 1.46, "Mo1–N15": 2.12, "C11–N15": 1.48, "N15–C16": 1.48, "Mo1–N24": 1.97, "C20–N24": 1.45, "N24–C25": 1.46, "Mo1–N29": 1.88}, "bader_charge_e": -0.95, "bader_charges_e": {"Mo1": 1.26, "C2": 0.31, "N6": -1.07, "C7": 0.33, "C11": 0.29, "N15": -1.08, "C16": 0.3, "C20": 0.33, "N24": -1.07, "C25": 0.32, "N29": -1.15}, "work_function_eV": {"clean": 4.16, "with_it": 3.23}, "d_band_centre_of_the_bonded_atoms_when_clean_eV": -0.31, "largest_move_of_a_slab_atom_Å": 0.19, "wavenumbers_cm-1": "123i 56 65 73 84 94 107 113 121 158 161 173 181 186 197 242 258 263 268 275 294 301 301 314 328 331 343 473 477 497 502 507 534 672 756 905 906 913 1000 1008 1025 1047 1049 1061 1088 1097 1101 1103 1117 1132 1179 1191 1223 1346 1367 1374 1377 1390 1391 1400 1403 1415 1415 1416 1421 1423 1434 1435 1437 1443 1449 2763 2832 2837 2849 2857 2861 2864 2871 2882 2897 2906 2911 2913 2939 2974 3019 3032 3043 3339", "structure_Å": "Mo1 0.00 0.00 1.88; C2 -1.54 -3.16 2.61; H3 -1.23 -2.62 3.54; H4 -2.39 -2.63 2.17; H5 -1.87 -4.16 2.93; N6 -0.42 -3.24 1.66; C7 0.65 -3.97 2.32; H8 0.42 -5.04 2.46; H9 0.86 -3.54 3.33; H10 1.63 -3.88 1.79; C11 -1.11 2.73 2.72; H12 -1.04 3.83 2.64; H13 -2.05 2.39 2.28; H14 -1.10 2.47 3.80; N15 0.04 2.11 2.03; C16 1.27 2.62 2.68; H17 2.16 2.10 2.30; H18 1.20 2.48 3.77; H19 1.38 3.70 2.47; C20 2.68 -0.88 3.36; H21 3.20 -0.09 3.94; H22 2.86 -1.85 3.87; H23 3.14 -0.91 2.36; N24 1.26 -0.60 3.26; C25 0.61 -0.62 4.57; H26 0.69 -1.62 5.04; H27 1.07 0.11 5.25; H28 -0.46 -0.38 4.48; N29 -1.87 -0.13 1.76; H30 -2.54 -0.19 2.54; Mo(s) -2.11 -0.08 -0.24; Mo(s) 1.93 -0.09 -0.25; Mo(s) 0.00 1.99 -0.16; Mo(s) -0.03 -2.21 -0.15"}}, "notes": ["Whatever has over nine atoms other than H is in a wider cell than the rest. Each energy is taken against its own cell's clean slab."], "run_times": ["a search for a fragment's poses with the learned potential PET-MAD (192 atoms): 2,422 s on 16 vCPUs (Intel Xeon).", "a search for a step's saddles with the learned potential PET-MAD (192 atoms): 3,344 s on 16 vCPUs (AMD EPYC).", "rev-vdW-DF2 search for a saddle and its ends in our DFT code, with the learned potential PET-MAD choosing the steps, 2 runs (192 atoms): 1,599 to 26,487 s each on 16 vCPUs (AMD EPYC, Intel Xeon).", "rev-vdW-DF2 relaxation of a slab in our DFT code (162 atoms): 446 s on 16 vCPUs (Intel Xeon).", "rev-vdW-DF2 single point on a slab in our DFT code, with a search for lower electronic states, 3 runs (162 to 192 atoms): 199 to 777 s each on 16 vCPUs (AMD EPYC, Intel Xeon).", "r²SCAN+rVV10 single point on a slab in our DFT code, with a search for lower electronic states, 2 runs (162 to 192 atoms): 519 to 578 s each on 16 vCPUs (Intel Xeon).", "optB88-vdW single point on a slab in our DFT code, with a search for lower electronic states, 2 runs (162 to 192 atoms): 121 to 223 s each on 16 vCPUs (AMD EPYC, Intel Xeon).", "RPBE single point on a slab in our DFT code, with a search for lower electronic states, 2 runs (162 to 192 atoms): 101 to 108 s each on 16 vCPUs (AMD EPYC, Intel Xeon).", "searches for saddles and their ends with a learned potential, and not DFT (192 atoms): 29 s on one shared H100.", "rev-vdW-DF2 force constants of an adsorbate by finite differences in our DFT code, 5 runs (192 atoms): 2,068 to 2,759 s each on 16 vCPUs (AMD EPYC, Intel Xeon)."]}